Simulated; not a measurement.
{"formula": "NaBC4N4", "space_group": "Fd-3m", "property": "Bader charges", "method": {"name": "r²SCAN, with Bader's analysis of the density", "program": "our DFT code", "known_error": "In our tests on over 100 crystals, our DFT code's and VASP's mean charges of an element differed by 0.01 e in the median, and by about 0.3 e at most, in perchlorates, where our DFT code's match a calculation with all the electrons."}, "notes": ["A Bader charge is not an oxidation state: in a salt it's usually smaller, and in an alloy it also counts how the atoms share the space.", "Our own script averages the atoms' charges, and gives any maximum of the density on a bond between two like atoms of a non-metal or metalloid to those atoms.", "The remaining notes are on the crystal's structure and ground state.", "The gap in r²SCAN is typically 20 to 30% too narrow, by our tests."], "values": {"mean_charges_e": {"Na": 0.9, "B": 2.13, "C": 0.59, "N": -1.35}, "mean_basin_volumes_Å3": {"Na": 9.7, "B": 2.0, "C": 12.6, "N": 25.2}}, "structure": {"origin_choice": 2, "cell": {"a": 11.789}, "sites": [["Na", "8a", 0.125, 0.125, 0.125], ["B", "8b", 0.375, 0.375, 0.375], ["C", "32e", 0.2974, 0.2974, 0.2974], ["N", "32e", 0.241, 0.241, 0.241]], "relaxed_in": "r²SCAN", "starting_structure": "a measured one from the Crystallography Open Database"}, "ground_state": {"method": "r²SCAN", "program": "our DFT code", "energy_above_hull_meV_per_atom": 437, "magnetic_order": "none"}, "notes_on_the_results": {"notes": ["The basins leave out 20% of the cell, where the density is under 0.001 electrons per bohr³."]}, "run_times": {"this_property": ["Our DFT code, r²SCAN single point with Bader charges (20 atoms, 5×5×5 k-mesh): 31 s on 4 vCPUs (AMD EPYC)."]}}